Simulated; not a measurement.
{"molecule": "MoOFCl", "what": "How chlorofluorooxomolybdenum ionises, takes up an electron and breaks into ions, in the gas", "formula": "ClFMoO", "about": "Each species is calculated as one molecule in vacuum, in its lowest form found. Molecules are chosen to fill series, and some have never been made.", "series": ["The ions of MoOClX, in the gas", "The ions of MoOₙFCl, in the gas", "Ions by the loss of O from MoOClX, in the gas", "Ions by the loss of X from MoOClX, in the gas", "Ions by the loss of F from MoOₙFCl, in the gas", "Ions by the loss of Cl from MoOClX, in the gas", "Ions by the loss of Cl from MoOₙFCl, in the gas"], "method": {"program": "PySCF 2.15.1, with density fitting. Our own code converges most of its orbitals, by direct minimisation, moves the atoms, and does some of its sums in a faster order.", "structures": "Relaxed in ωB97X-D3(BJ) and def2-TZVP (def2-SVP on C and H past 12 atoms), with core potentials beyond Kr, and with diffuse s and p functions for an anion. Differences of its forces gave the harmonic vibrations. Hirshfeld's charges and spins rest on spherical, spin-restricted Hartree–Fock atoms in their ground configurations, with fractional fillings.", "search": "A neutral's shapes, conformers and spins were searched with the learned potential OrbMol-v2, and then with DFT. Each ion was relaxed in its likely spins, first in def2-SVP, from the neutral's structure, from forms that the potential proposed and, with up to 8 atoms, from stretched and bent ones. It's the lowest form that any start reached, even if its bonds changed. Other isomers weren't searched for, and may lie lower.", "energies": "Differences of single points on those structures, with all electrons and scalar relativity (X2C), in x2c-TZVPPall with diffuse s, p and d functions (on H, x2c-TZVPall with a diffuse s). Each electronic state is the lowest found in ωB97X-D3(BJ), and the other methods start from it. Open shells are unrestricted, and so is a singlet where that was found to lower it. The main method is ωB97M-V, whose VV10 term is added after convergence, and B2GP-PLYP is a double hybrid. Each species has the spin that is lowest in ωB97M-V, unless all three other functionals put another lower. PBE0, and r²SCAN more so, tend to spread a hole or an extra electron too widely, which makes such ions too stable. An anion counts only if it holds its electron, in ωB97M-V and at its own structure, since the energy of one that doesn't depends on the basis.", "CCSD(T)": "On BHandHLYP's determinant of the same state, in x2c-QZVPPall with diffuse s to f functions (on H, x2c-TZVPPall with diffuse s and p). The empty orbitals are cut to the natural ones with fillings over about 10⁻⁴, and MP2 adds the rest. The valence is correlated, with the outer core of groups 1 to 12 and the filled d shell of groups 13 and 14. It isn't extrapolated to a complete basis.", "shared_terms": "Every method's value includes the same spin–orbit shift, from two-component X2C with Boettger's screening, in a split-valence basis, with 30% exact and 70% non-collinear Slater exchange, whose spin part is scaled where a transition metal's spin would otherwise change. In tests that scaling itself lowered a state by up to 0.14 eV (2% of an ionisation energy), and which states had it isn't recorded. The shift can also miss much of a degenerate level's lowering, which matters most in small radicals of heavy metals. Adiabatic values and thresholds are for 0 K, with the same unscaled zero-point energies. Vertical ones have none. An affinity is positive where the anion lies below the neutral.", "neutrals_whose_search_was_refined_in_PBE0-D3(BJ)_in_dft": ["MoOCl", "MoOF"]}, "checks_against_measurements": ["On 24 measured vertical ionisation energies of transition metals' compounds (d⁰ and d¹⁰ halides and oxides, metallocenes and two carbonyls), ωB97M-V is off by a mean of 0.22 eV (2.3%), which passes the limit of 5% that was set beforehand, as do its trends. It had no case like this one, so this counts as unchecked.", "On 23 measured adiabatic ionisation energies of transition metals' compounds (small oxides, carbonyls, Cp compounds and three monofluorides), ωB97M-V is off by a mean of 0.22 eV (2.9%), which passes the limit of 5% that was set beforehand, as do its trends. It had no case like this one, so this counts as unchecked.", "On 36 measured adiabatic electron affinities of transition metals' compounds (mostly oxides and carbonyls, with only two halides), ωB97M-V is off by a mean of 0.20 eV (9.8%), which passes the limit of 12% that was set beforehand, as do its trends. It had no case like this one, so this counts as unchecked.", "On 14 measured vertical detachment energies (two thirds of them of metal halides' closed-shell anions), ωB97M-V is off by a mean of 0.13 eV (2.7%), but that is too few to judge. It gave no value for 1 more. Its mean signed error is -2.0%, and its largest is 0.22 eV. Its differences between related molecules are 17% off, and 5 of the 5 that are clearly not zero have the right sign. The other methods' mean errors are PBE0-D3(BJ) 11.1% on 14, r²SCAN-D4 15.0% on 14, B2GP-PLYP-D3(BJ) 5.4% on 14, CCSD(T) 1.2% on 14.", "On 16 measured thresholds of dissociative ionisation (of halomethanes, three hydrides and three carbonyls), ωB97M-V is off by a mean of 0.25 eV (2.1%), which passes the limit of 3% that was set beforehand, as do its trends. It had no case like this one, so this counts as unchecked.", "Vertical affinities and the other thresholds have no check of their own."], "check_of_the_search": "120 of these molecules, of up to 25 atoms, were drawn at random and calculated again from other starts, with twice the search. Of 63 main-group ones, 59 kept their ionisation energies and adiabatic affinity within 0.05 eV (about 0.5% of an ionisation energy), and in 1 a value changed by over 0.2 eV or only one search found the ion. Of 57 with a transition metal, 54 kept their ionisation energies and adiabatic affinity within 0.05 eV (about 0.5% of an ionisation energy), and in none a value changed by over 0.2 eV or only one search found the ion.", "check_in_a_second_code": "Psi4 1.11 repeated ωB97M-V's single points for 56 small molecules drawn at random, from its own first guess and with no search for the electronic state. Of 99 adiabatic ionisation energies and affinities, 88 agree within 0.02 eV (about 0.2% of an ionisation energy, or 1% of an affinity), and 9 differ by over 0.1 eV. In 8 of those Psi4's total energies are the higher, as they would be if it stopped in a higher state. The median difference is 0.3 meV. ", "doubts": ["Some of these results are doubtful; see the notes after them."], "ionisation": {"vertical_ionisation_energy": {"eV": {"ωB97M-V": 9.86, "PBE0-D3(BJ)": 9.78, "r²SCAN-D4": 9.48, "B2GP-PLYP-D3(BJ)": 9.57, "CCSD(T)": 9.65}, "agreement": "They agree on its sign, and span 0.38 eV (4% of ωB97M-V's).", "of_which_eV": {"spin–orbit": 0.0}}, "adiabatic_ionisation_energy": {"eV": {"ωB97M-V": 9.48, "PBE0-D3(BJ)": 9.39, "r²SCAN-D4": 9.15, "B2GP-PLYP-D3(BJ)": 9.23, "CCSD(T)": 9.38}, "agreement": "They agree on its sign, and span 0.33 eV (3% of ωB97M-V's).", "of_which_eV": {"zero-point": 0.02, "spin–orbit": 0.0}}, "the_ion's_relaxation_from_the_neutral's_structure_in_ωB97M-V_eV": -0.4, "the_orbital_that_is_emptied_in_ωB97M-V": {"percent_on": {"Mo 4d": 70, "Cl 3p": 20, "F 2p": 7}, "rms_radius_Å": 1.5, "without_that_electron_it_is_a": "doublet"}}, "attachment": {"vertical_electron_affinity": {"eV": {"ωB97M-V": 1.85, "PBE0-D3(BJ)": 1.67, "r²SCAN-D4": 1.61, "B2GP-PLYP-D3(BJ)": 1.75, "CCSD(T)": 1.81}, "agreement": "They agree on its sign, and span 0.24 eV (13% of ωB97M-V's).", "of_which_eV": {"spin–orbit": 0.0}}, "adiabatic_electron_affinity": {"eV": {"ωB97M-V": 1.97, "PBE0-D3(BJ)": 1.76, "r²SCAN-D4": 1.72, "B2GP-PLYP-D3(BJ)": 1.87, "CCSD(T)": 1.94}, "agreement": "They agree on its sign, and span 0.25 eV (13% of ωB97M-V's).", "of_which_eV": {"zero-point": 0.01, "spin–orbit": 0.0}}, "anion's_vertical_detachment_energy": {"eV": {"ωB97M-V": 2.05, "PBE0-D3(BJ)": 1.85, "r²SCAN-D4": 1.78, "B2GP-PLYP-D3(BJ)": 1.91, "CCSD(T)": 1.98}, "agreement": "They agree on its sign, and span 0.27 eV (13% of ωB97M-V's).", "of_which_eV": {"spin–orbit": 0.0}}, "the_ion's_relaxation_from_the_neutral's_structure_in_ωB97M-V_eV": -0.1, "the_extra_electron's_orbital_in_the_relaxed_anion_in_ωB97M-V": {"percent_on": {"Mo 4d": 71, "Mo 5s": 25}, "rms_radius_Å": 1.5, "without_that_electron_it_is_a": "triplet"}}, "breaking": {"a_threshold_is": "The least energy that an electron has to bring, for two parts at rest in their lowest forms. An ion can appear later than that, since no barrier or rate of breaking is calculated, and attachment happens only at the molecule's resonances, which aren't calculated either. A negative threshold means that the step gives out energy. To break a bond into neutrals or an ion pair, an electron usually has to excite the molecule first, which can take several eV more than the energy given. Only the breaks that are listed were calculated, and another, such as one within a ligand or the loss of H2 or HX, may need less.", "breaks": [{"parts": [{"species": "MoFCl", "name": "chlorofluoromolybdenum", "spins": {"MoFCl": "quintet", "MoFCl⁺": "quartet", "MoFCl⁻": "sextet"}, "in_ωB97M-V_eV": {"adiabatic ionisation energy": 8.75, "adiabatic electron affinity": 1.84}}, {"species": "O", "name": "oxygen atom", "spins": {"O": "triplet", "O⁺": "quartet", "O⁻": "doublet"}, "in_ωB97M-V_eV": {"adiabatic ionisation energy": 13.79, "adiabatic electron affinity": 1.47}}], "thresholds": [{"bond dissociation energy at 0 K": "MoOFCl → MoFCl + O", "eV": {"ωB97M-V": 6.59, "PBE0-D3(BJ)": 6.51, "r²SCAN-D4": 6.84, "B2GP-PLYP-D3(BJ)": 6.93, "CCSD(T)": 6.85}, "agreement": "They agree on its sign, and span 0.42 eV (6% of ωB97M-V's).", "of_which_eV": {"zero-point": -0.09, "spin–orbit": 0.0}}, {"dissociative ionisation": "e⁻ + MoOFCl → MoFCl⁺ + O + 2 e⁻", "eV": {"ωB97M-V": 15.34, "PBE0-D3(BJ)": 15.25, "r²SCAN-D4": 15.48, "B2GP-PLYP-D3(BJ)": 15.61, "CCSD(T)": 15.56}, "agreement": "They agree on its sign, and span 0.36 eV (2% of ωB97M-V's).", "of_which_eV": {"zero-point": -0.08, "spin–orbit": -0.01}, "dissociation_energy_of_MoOFCl⁺_into_these_in_ωB97M-V_eV": 5.86}, {"dissociative ionisation": "e⁻ + MoOFCl → MoFCl + O⁺ + 2 e⁻", "eV": {"ωB97M-V": 20.38, "PBE0-D3(BJ)": 20.34, "r²SCAN-D4": 20.53, "B2GP-PLYP-D3(BJ)": 20.58, "CCSD(T)": 20.35}, "agreement": "They agree on its sign, and span 0.24 eV (1% of ωB97M-V's).", "of_which_eV": {"zero-point": -0.09, "spin–orbit": 0.0}, "dissociation_energy_of_MoOFCl⁺_into_these_in_ωB97M-V_eV": 10.9}, {"dissociative attachment": "e⁻ + MoOFCl → MoFCl⁻ + O", "eV": {"ωB97M-V": 4.75, "PBE0-D3(BJ)": 4.6, "r²SCAN-D4": 4.97, "B2GP-PLYP-D3(BJ)": 5.04, "CCSD(T)": 4.88}, "agreement": "They agree on its sign, and span 0.44 eV (9% of ωB97M-V's).", "of_which_eV": {"zero-point": -0.11, "spin–orbit": 0.01}, "dissociation_energy_of_MoOFCl⁻_into_these_in_ωB97M-V_eV": 6.72}, {"dissociative attachment": "e⁻ + MoOFCl → MoFCl + O⁻", "eV": {"ωB97M-V": 5.12, "PBE0-D3(BJ)": 5.15, "r²SCAN-D4": 5.35, "B2GP-PLYP-D3(BJ)": 5.56, "CCSD(T)": 5.46}, "agreement": "They agree on its sign, and span 0.44 eV (9% of ωB97M-V's).", "of_which_eV": {"zero-point": -0.09, "spin–orbit": 0.0}, "dissociation_energy_of_MoOFCl⁻_into_these_in_ωB97M-V_eV": 7.09}, {"ion pair": "e⁻ + MoOFCl → MoFCl⁺ + O⁻ + e⁻", "eV": {"ωB97M-V": 13.87, "PBE0-D3(BJ)": 13.89, "r²SCAN-D4": 13.99, "B2GP-PLYP-D3(BJ)": 14.23, "CCSD(T)": 14.17}, "agreement": "They agree on its sign, and span 0.36 eV (3% of ωB97M-V's).", "of_which_eV": {"zero-point": -0.08, "spin–orbit": -0.01}}]}, {"parts": [{"species": "MoOCl", "name": "chlorooxomolybdenum", "spins": {"MoOCl": "quartet", "MoOCl⁺": "triplet", "MoOCl⁻": "triplet"}, "in_ωB97M-V_eV": {"adiabatic ionisation energy": 8.26, "adiabatic electron affinity": 1.53}}, {"species": "F", "name": "fluorine atom", "spins": {"F": "doublet", "F⁺": "triplet", "F⁻": "singlet"}, "in_ωB97M-V_eV": {"adiabatic ionisation energy": 17.43, "adiabatic electron affinity": 3.34}}], "thresholds": [{"bond dissociation energy at 0 K": "MoOFCl → MoOCl + F", "eV": {"ωB97M-V": 5.64, "PBE0-D3(BJ)": 5.51, "r²SCAN-D4": 5.68, "B2GP-PLYP-D3(BJ)": 5.63, "CCSD(T)": 5.59}, "agreement": "They agree on its sign, and span 0.17 eV (3% of ωB97M-V's).", "of_which_eV": {"zero-point": -0.07, "spin–orbit": 0.0}}, {"dissociative ionisation": "e⁻ + MoOFCl → MoOCl⁺ + F + 2 e⁻", "eV": {"ωB97M-V": 13.9, "PBE0-D3(BJ)": 13.84, "r²SCAN-D4": 14.05, "B2GP-PLYP-D3(BJ)": 13.84, "CCSD(T)": 13.93}, "agreement": "They agree on its sign, and span 0.21 eV (2% of ωB97M-V's).", "of_which_eV": {"zero-point": -0.05, "spin–orbit": 0.0}, "dissociation_energy_of_MoOFCl⁺_into_these_in_ωB97M-V_eV": 4.42}, {"dissociative ionisation": "e⁻ + MoOFCl → MoOCl + F⁺ + 2 e⁻", "eV": {"ωB97M-V": 23.07, "PBE0-D3(BJ)": 22.94, "r²SCAN-D4": 23.2, "B2GP-PLYP-D3(BJ)": 23.0, "CCSD(T)": 22.91}, "agreement": "They agree on its sign, and span 0.29 eV (1% of ωB97M-V's).", "of_which_eV": {"zero-point": -0.07, "spin–orbit": 0.0}, "dissociation_energy_of_MoOFCl⁺_into_these_in_ωB97M-V_eV": 13.59}, {"dissociative attachment": "e⁻ + MoOFCl → MoOCl⁻ + F", "eV": {"ωB97M-V": 4.12, "PBE0-D3(BJ)": 4.22, "r²SCAN-D4": 4.42, "B2GP-PLYP-D3(BJ)": 4.18, "CCSD(T)": 4.08}, "agreement": "They agree on its sign, and span 0.34 eV (8% of ωB97M-V's).", "of_which_eV": {"zero-point": -0.08, "spin–orbit": -0.02}, "dissociation_energy_of_MoOFCl⁻_into_these_in_ωB97M-V_eV": 6.08}, {"dissociative attachment": "e⁻ + MoOFCl → MoOCl + F⁻", "eV": {"ωB97M-V": 2.31, "PBE0-D3(BJ)": 2.29, "r²SCAN-D4": 2.39, "B2GP-PLYP-D3(BJ)": 2.27, "CCSD(T)": 2.24}, "agreement": "They agree on its sign, and span 0.15 eV (6% of ωB97M-V's).", "of_which_eV": {"zero-point": -0.07, "spin–orbit": 0.0}, "dissociation_energy_of_MoOFCl⁻_into_these_in_ωB97M-V_eV": 4.28}, {"ion pair": "e⁻ + MoOFCl → MoOCl⁺ + F⁻ + e⁻", "eV": {"ωB97M-V": 10.57, "PBE0-D3(BJ)": 10.62, "r²SCAN-D4": 10.76, "B2GP-PLYP-D3(BJ)": 10.49, "CCSD(T)": 10.59}, "agreement": "They agree on its sign, and span 0.27 eV (3% of ωB97M-V's).", "of_which_eV": {"zero-point": -0.05, "spin–orbit": 0.0}}]}, {"parts": [{"species": "MoOF", "name": "fluorooxomolybdenum", "spins": {"MoOF": "quartet", "MoOF⁺": "triplet", "MoOF⁻": "triplet"}, "in_ωB97M-V_eV": {"adiabatic ionisation energy": 8.39, "adiabatic electron affinity": 1.38}}, {"species": "Cl", "name": "chlorine atom", "spins": {"Cl": "doublet", "Cl⁺": "triplet", "Cl⁻": "singlet"}, "in_ωB97M-V_eV": {"adiabatic ionisation energy": 12.99, "adiabatic electron affinity": 3.59}}], "thresholds": [{"bond dissociation energy at 0 K": "MoOFCl → MoOF + Cl", "eV": {"ωB97M-V": 4.37, "PBE0-D3(BJ)": 4.32, "r²SCAN-D4": 4.4, "B2GP-PLYP-D3(BJ)": 4.37, "CCSD(T)": 4.28}, "agreement": "They agree on its sign, and span 0.12 eV (3% of ωB97M-V's).", "of_which_eV": {"zero-point": -0.05, "spin–orbit": -0.04}}, {"dissociative ionisation": "e⁻ + MoOFCl → MoOF⁺ + Cl + 2 e⁻", "eV": {"ωB97M-V": 12.76, "PBE0-D3(BJ)": 12.85, "r²SCAN-D4": 13.01, "B2GP-PLYP-D3(BJ)": 12.78, "CCSD(T)": 12.82}, "agreement": "They agree on its sign, and span 0.25 eV (2% of ωB97M-V's).", "of_which_eV": {"zero-point": -0.04, "spin–orbit": -0.04}, "dissociation_energy_of_MoOFCl⁺_into_these_in_ωB97M-V_eV": 3.28}, {"dissociative ionisation": "e⁻ + MoOFCl → MoOF + Cl⁺ + 2 e⁻", "eV": {"ωB97M-V": 17.35, "PBE0-D3(BJ)": 17.3, "r²SCAN-D4": 17.43, "B2GP-PLYP-D3(BJ)": 17.25, "CCSD(T)": 17.18}, "agreement": "They agree on its sign, and span 0.25 eV (1% of ωB97M-V's).", "of_which_eV": {"zero-point": -0.05, "spin–orbit": -0.01}, "dissociation_energy_of_MoOFCl⁺_into_these_in_ωB97M-V_eV": 7.87}, {"dissociative attachment": "e⁻ + MoOFCl → MoOF⁻ + Cl", "eV": {"ωB97M-V": 2.99, "PBE0-D3(BJ)": 3.19, "r²SCAN-D4": 3.31, "B2GP-PLYP-D3(BJ)": 3.08, "CCSD(T)": 2.92}, "agreement": "They agree on its sign, and span 0.39 eV (13% of ωB97M-V's).", "of_which_eV": {"zero-point": -0.06, "spin–orbit": -0.04}, "dissociation_energy_of_MoOFCl⁻_into_these_in_ωB97M-V_eV": 4.95}, {"dissociative attachment": "e⁻ + MoOFCl → MoOF + Cl⁻", "eV": {"ωB97M-V": 0.78, "PBE0-D3(BJ)": 0.8, "r²SCAN-D4": 0.83, "B2GP-PLYP-D3(BJ)": 0.86, "CCSD(T)": 0.76}, "agreement": "They agree on its sign, and span 0.10 eV (13% of ωB97M-V's).", "of_which_eV": {"zero-point": -0.05, "spin–orbit": 0.0}, "dissociation_energy_of_MoOFCl⁻_into_these_in_ωB97M-V_eV": 2.75}, {"ion pair": "e⁻ + MoOFCl → MoOF⁺ + Cl⁻ + e⁻", "eV": {"ωB97M-V": 9.18, "PBE0-D3(BJ)": 9.33, "r²SCAN-D4": 9.44, "B2GP-PLYP-D3(BJ)": 9.28, "CCSD(T)": 9.3}, "agreement": "They agree on its sign, and span 0.26 eV (3% of ωB97M-V's).", "of_which_eV": {"zero-point": -0.04, "spin–orbit": 0.0}}]}], "notes": ["In ωB97M-V the lowest dissociative ionisation here is e⁻ + MoOFCl → MoOF⁺ + Cl + 2 e⁻, at 12.76 eV. It's the lowest in the other methods too.", "In ωB97M-V the lowest dissociative attachment here is e⁻ + MoOFCl → MoOF + Cl⁻, at 0.78 eV. It's the lowest in the other methods too."]}, "structures": [{"species": "MoOFCl", "spin": "triplet", "⟨S²⟩_in_ωB97M-V": 2.01, "spins_relaxed": ["singlet", "triplet"], "electronic_energies_of_other_low_spins_over_this_one_eV": {"singlet": {"ωB97M-V": 0.27, "PBE0-D3(BJ)": 0.29, "r²SCAN-D4": 0.19, "B2GP-PLYP-D3(BJ)": 0.26, "note": "This is a mixture of spins (⟨S²⟩ is 0.88 in ωB97M-V), so the pure singlet's gap may differ much. It's probably about twice as large."}}, "starts_relaxed": {"by the learned potential": 34, "by DFT": 10}, "in_ωB97X-D3(BJ)": {"parts": [{"part": "Mo", "count": 1, "Hirshfeld_charge_e": 0.82, "Hirshfeld_spin": 1.87}, {"part": "O", "count": 1, "distances_Å": {"Mo–O": 1.644}, "Hirshfeld_charge_e": -0.31, "Hirshfeld_spin": -0.05}, {"part": "F", "count": 1, "distances_Å": {"Mo–F": 1.873}, "Hirshfeld_charge_e": -0.28, "Hirshfeld_spin": 0.07}, {"part": "Cl", "count": 1, "distances_Å": {"Mo–Cl": 2.271}, "Hirshfeld_charge_e": -0.23, "Hirshfeld_spin": 0.11}], "angles_degrees": {"Cl–Mo–F": [118], "Cl–Mo–O": [118], "F–Mo–O": [125]}, "zero_point_energy_eV": 0.166, "harmonic_wavenumbers_cm⁻¹": "135 137 213 424 666 1108", "atoms_Å": "Mo 0.000 0.000 0.000; O 0.432 -1.581 0.127; F -1.677 0.607 -0.574; Cl 1.543 1.565 0.573"}}, {"species": "MoOFCl⁺", "spin": "doublet", "⟨S²⟩_in_ωB97M-V": 0.75, "spins_relaxed": ["doublet", "quartet"], "starts_relaxed": {"by the learned potential": 26, "by DFT": 10}, "in_ωB97X-D3(BJ)": {"parts": [{"part": "Mo", "count": 1, "Hirshfeld_charge_e": 1.2, "Hirshfeld_spin": 0.93}, {"part": "O", "count": 1, "distances_Å": {"Mo–O": 1.615}, "Hirshfeld_charge_e": -0.14, "Hirshfeld_spin": -0.02}, {"part": "F", "count": 1, "distances_Å": {"Mo–F": 1.793}, "Hirshfeld_charge_e": -0.13, "Hirshfeld_spin": 0.05}, {"part": "Cl", "count": 1, "distances_Å": {"Mo–Cl": 2.16}, "Hirshfeld_charge_e": 0.07, "Hirshfeld_spin": 0.05}], "angles_degrees": {"Cl–Mo–F": [116], "Cl–Mo–O": [110], "F–Mo–O": [112]}, "zero_point_energy_eV": 0.19, "harmonic_wavenumbers_cm⁻¹": "127 191 267 513 787 1173", "atoms_Å": "Mo 0.000 0.000 0.000; O 0.561 -1.472 -0.357; F -1.384 0.472 -1.039; Cl 1.636 1.408 0.067"}}, {"species": "MoOFCl⁻", "spin": "doublet", "⟨S²⟩_in_ωB97M-V": 0.76, "spins_relaxed": ["doublet", "quartet"], "electronic_energies_of_other_low_spins_over_this_one_eV": {"quartet": {"ωB97M-V": 0.37, "PBE0-D3(BJ)": 0.19, "r²SCAN-D4": 0.19, "B2GP-PLYP-D3(BJ)": 0.39}}, "starts_relaxed": {"by the learned potential": 44, "by DFT": 18}, "in_ωB97X-D3(BJ)": {"parts": [{"part": "Mo", "count": 1, "Hirshfeld_charge_e": 0.23, "Hirshfeld_spin": 0.93}, {"part": "O", "count": 1, "distances_Å": {"Mo–O": 1.671}, "Hirshfeld_charge_e": -0.46, "Hirshfeld_spin": -0.03}, {"part": "F", "count": 1, "distances_Å": {"Mo–F": 1.927}, "Hirshfeld_charge_e": -0.37, "Hirshfeld_spin": 0.04}, {"part": "Cl", "count": 1, "distances_Å": {"Mo–Cl": 2.344}, "Hirshfeld_charge_e": -0.41, "Hirshfeld_spin": 0.07}], "angles_degrees": {"Cl–Mo–F": [118], "Cl–Mo–O": [117], "F–Mo–O": [125]}, "zero_point_energy_eV": 0.152, "harmonic_wavenumbers_cm⁻¹": "123 163 205 350 568 1040", "atoms_Å": "Mo 0.000 0.000 0.000; O 0.529 -1.584 -0.018; F -1.729 0.603 -0.600; Cl 1.486 1.613 0.827"}}], "notes_on_the_results": {"doubts": ["CCSD(T) is unsure, since its triples move it by 0.79 eV for e⁻ + MoOFCl → MoFCl⁻ + O (and over 0.6 eV for 2 more thresholds).", "The methods disagree on the spin of MoOCl⁻: the quintet is lower in PBE0-D3(BJ) and r²SCAN-D4, by up to 0.12 eV. The relaxed MoOCl⁻ is taken as the triplet in every method."]}, "run_times": ["search over shapes, conformers and spins, with the learned potential OrbMol-v2, 2 runs (3 to 4 atoms): 10 to 11 s each on 4 vCPUs (Intel Xeon).", "ωB97X-D3(BJ) relaxations of a neutral species, with its vibrations, and its single points in four functionals and with spin–orbit coupling, and its ions at that structure, its Hartree–Fock orbitals and its dipole in small fields, in PySCF, 7 runs (1 to 4 atoms): 14 to 654 s each on 4 vCPUs (AMD EPYC, Intel Xeon).", "CCSD(T) in a quadruple-zeta basis, in PySCF, 6 runs (4 atoms): 306 to 656 s each on 16 vCPUs (AMD EPYC, Intel Xeon).", "search over the ions' shapes, conformers and spins, with the learned potential OrbMol-v2, 4 runs (3 to 4 atoms): 26 to 34 s each on 4 vCPUs (AMD EPYC).", "ωB97X-D3(BJ) relaxations of a cation, with its vibrations, and its single points in four functionals and with spin–orbit coupling, in PySCF, 7 runs (1 to 4 atoms): 7 to 489 s each on 4 vCPUs (AMD EPYC, Intel Xeon).", "ωB97X-D3(BJ) relaxations of an anion, with its vibrations, and its single points in four functionals and with spin–orbit coupling, in PySCF, 7 runs (1 to 4 atoms): 10 to 1,051 s each on 4 vCPUs (AMD EPYC, Intel Xeon).", "CCSD(T) in a quadruple-zeta basis, in PySCF, 18 runs (3 atoms): 107 to 486 s each on 8 vCPUs (AMD EPYC, Intel Xeon).", "CCSD(T) in a quadruple-zeta basis, in PySCF, 9 runs (1 atoms): 5 to 10 s each on 4 vCPUs (AMD EPYC)."]}